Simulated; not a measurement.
{"formula": "RbBaPuO4", "space_group": "I4mm", "property": "effective masses", "method": {"name": "r²SCAN without spin–orbit coupling or phonons, as the bare bands' conductivity masses, averaged over each edge's carriers at 300 K", "program": "The DFT code and BoltzTraP2 26.3.1"}, "notes": ["A carrier's mass is the harmonic mean over directions.", "The distance to the next band is the least at one k-point, among the states within 0.1 eV of the edge.", "The masses are averaged over magnetic domains.", "The moments are held in their order, which a real crystal may have lost at 300 K. Another order, even of nearly the same energy, can halve or double a heavy mass.", "Values are capped at 50 mₑ. A heavier mass is only rough, and the interpolation's noise can make it far too light.", "In reality an actinide's 5f bands are much changed by spin–orbit coupling and by correlation, which are left out, so the figures for any edge that is made of them are only a rough guide.", "The remaining notes are on the crystal's structure and ground state.", "A partly filled 5f shell has several states in r²SCAN, and a calculation can end in one that is up to 0.1 eV per atom above the lowest, with another gap and another ranking of the magnetic orders.", "r²SCAN puts the filled 5f levels of plutonium too high and the empty ones too low, so the real gap may be much wider than r²SCAN's, as it was by 1.5 to 2 eV in our tests of three dioxides.", "r²SCAN can choose the wrong magnetic order, or give one to a crystal that really has none."], "caution": "Some of these results are doubtful; see the notes after them.", "values": {"electron_mass_mₑ": 9.0, "electron_masses_by_direction_mₑ": {"in the ab plane": 6.0, "along c": "over 50"}, "electron_density_of_states_mass_mₑ": 13, "effective_density_of_conduction_states_at_300_K_per_cm3": 1.2e+21, "distance_to_the_next_conduction_band_of_its_spin_eV": 0.17, "hole_mass_mₑ": 4.4, "hole_masses_by_direction_mₑ": {"in the ab plane": 3.0, "along c": 34}, "hole_density_of_states_mass_mₑ": 5.5, "effective_density_of_valence_states_at_300_K_per_cm3": 3.2e+20, "distance_to_the_next_valence_band_of_its_spin_eV": 0.23}, "structure": {"cell": {"a": 4.42, "c": 13.282}, "sites": [["Rb", "2a", 0, 0, 0], ["Ba", "2a", 0, 0, 0.2897], ["Pu", "2a", 0, 0, 0.644], ["O", "2a", 0, 0, 0.4936], ["O", "2a", 0, 0, 0.7949], ["O", "4b", 0, 0.5, 0.1574]], "relaxed_in": "r²SCAN", "starting_structure": "a calculated one from the Alexandria database"}, "ground_state": {"method": "r²SCAN", "program": "dft", "energy_above_hull_meV_per_atom": 0, "magnetic_order": "antiferromagnetic"}, "notes_on_the_results": {"notes": ["Electrons: 6.00 mₑ in the ab plane and 1300 along c, with a harmonic mean of 8.97. Their density-of-states mass, with all bands and valleys, is 13.2 mₑ. At the edge's own wavevector, the next band of its spin lies 0.18 eV higher. Among the states within 0.1 eV of the edge, that vertical distance falls to about 0.17 eV.", "The gap of these bands, 0.86 eV, is well under HSE06's, 2.75, so their edges may be other states than the real ones, or have other shapes.", "The magnetic cell is twice as large as the crystal's primitive cell. That folds the bands, so the next band can be the same one, brought from another wavevector.", "The remaining notes are on the crystal's structure and ground state.", "The ground state's moments on plutonium are the spins alone, without the orbital moments that spin–orbit coupling brings. The real moments on plutonium, and their order, may be quite different, or they may vanish.", "In its magnetic order, a distortion shifts atoms by up to 0.02 Å, which is averaged out in the structure that is given."], "on_the_method": {"known_error": "We have no test on magnets or on bands as narrow as its electrons' and holes', whose masses depend strongly on the functional, and whose real carriers often hop as small polarons."}}, "run_times": {"this_property": ["r²SCAN single point with band energies, 5 runs (14 atoms, 144 k-points, spin-polarised): from 43 s (bands at 95 k-points) to 2.6 min (bands at 320 k-points) on 16 vCPUs, summing to 9.6 min.", "BoltzTraP2, band interpolation and Boltzmann transport (14 atoms, 8 bands, 412 irreducible k-points): 7 s on 4 vCPUs (AMD EPYC).", "Together these used 2.6 vCPU-hours."]}}